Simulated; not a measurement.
{"formula": "ScTiAg4Al2", "space_group": "P4/mmm", "property": "electric field gradients and quadrupole couplings", "method": {"name": "r²SCAN", "program": "dft", "known_error": "In our tests on 74 crystals, 83 quadrupole couplings of various elements lay typically 10% from the measured ones, and within 25% four times in five, though small ones can be far off."}, "notes": ["The gradients are for atoms at rest. Vzz is the tensor's principal value of largest size. A coupling is the size of eQVzz/h, for the isotope's tabulated quadrupole moment Q (Stone, IAEA, INDC(NDS)-0833, 2021). A site's number counts its element's sites in the structure's order."], "caution": "Some of these results are doubtful; see the notes after them.", "structure": {"cell": {"a": 4.559, "c": 6.542}, "sites": [["Sc", "1a", 0, 0, 0], ["Ti", "1d", 0.5, 0.5, 0.5], ["Ag", "4i", 0, 0.5, 0.2581], ["Al", "1b", 0, 0, 0.5], ["Al", "1c", 0.5, 0.5, 0]], "relaxed_in": "r²SCAN", "starting_structure": "a calculated one from the Open Quantum Materials Database"}, "values": {"sites": {"Sc": {"Vzz_1e21_V_per_m2": 0.25, "asymmetry": 0.0, "isotope": "45Sc", "quadrupole_coupling_size_MHz": 1.32, "highest_NQR_line_MHz": 0.283}, "Ti": {"Vzz_1e21_V_per_m2": 0.07, "asymmetry": 0.0, "isotope": "49Ti", "quadrupole_coupling_size_MHz": 0.444, "highest_NQR_line_MHz": 0.095}, "Ag": {"Vzz_1e21_V_per_m2": -0.95, "asymmetry": 0.82}, "Al1": {"Vzz_1e21_V_per_m2": 0.05, "asymmetry": 0.0, "Vzz_axis": "along c", "isotope": "27Al", "quadrupole_coupling_size_MHz": 0.181, "highest_NQR_line_MHz": 0.054}, "Al2": {"Vzz_1e21_V_per_m2": 0.31, "asymmetry": 0.0, "Vzz_axis": "along c", "isotope": "27Al", "quadrupole_coupling_size_MHz": 1.11, "highest_NQR_line_MHz": 0.333}}}, "ground_state": {"method": "r²SCAN", "program": "dft", "energy_above_hull_meV_per_atom": 90, "magnetic_order": "none"}, "notes_on_the_results": {"notes": ["By Löwdin's projections, Al1's p orbital along the axis of Vzz holds 0.99 electrons, and the two across it 1.00 each on average; Al2's p orbital along the axis of Vzz holds 0.99 electrons, and the two across it 1.00 each on average. These counts move charge from anions to cations, so they compare only between sites with like neighbours, and to about 0.03 electron. In our tests an imbalance of under 0.2 electron followed the gradient poorly.", "At Sc, Ti and Ag, a coarser mesh of k-points may change the gradient by up to a quarter, or by 0.04 × 10²¹ V/m² where it is small.", "Where the asymmetry is near 1, Vzz's sign and axis say little."]}, "run_times": {"this_property": ["r²SCAN single point with electric field gradients (8 atoms, 2,916 k-points): 29 s on 16 vCPUs (Intel Xeon).", "r²SCAN single point with electric field gradients (8 atoms, 1,372 k-points): 19 s on 4 vCPUs (Intel Xeon).", "r²SCAN single point (8 atoms, 640 k-points): 23 s on 4 vCPUs (Intel Xeon).", "Together these used 11 vCPU-minutes."]}}